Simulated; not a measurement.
{"formula": "Sc2Pd4CuSn", "space_group": "R-3m", "property": "plasma frequency and Fermi velocity", "method": {"name": "r²SCAN", "program": "The DFT code and BoltzTraP2 26.3.1", "known_error": "In our tests on 28 metals, its plasma frequencies missed the measured ones by 13% in the median and were mostly too high, most of all in the magnets Fe and FeSn, at 1.7 and 2.6 times the measured."}, "notes": ["BoltzTraP2 interpolated the bands from 396 irreducible k-points. The sums over the Fermi surface are at 300 K, without spin–orbit coupling. The plasma frequency is Drude's, unscreened. All electrons are taken to have one mean free path λ, which isn't calculated. Correlations that make electrons heavier are left out."], "structure": {"cell": {"a": 4.514, "c": 22.315}, "sites": [["Sc", "6c", 0, 0, 0.254], ["Pd", "6c", 0, 0, 0.1215], ["Pd", "6c", 0, 0, 0.3729], ["Cu", "3a", 0, 0, 0], ["Sn", "3b", 0, 0, 0.5]], "relaxed_in": "r²SCAN", "starting_structure": "a calculated one from the Alexandria database"}, "values": {"plasma_frequency_eV": 4.7, "rms_fermi_velocity_1e5_m_per_s": 5.84, "resistivity_times_mean_free_path_1e-16_ohm_m2": 13.5, "lowest_plasma_frequency_eV": 4.29, "highest_plasma_frequency_eV": 4.89, "resistivity_times_mean_free_path_along_best_axis_1e-16_ohm_m2": 12.5, "resistivity_times_mean_free_path_along_worst_axis_1e-16_ohm_m2": 15.9}, "ground_state": {"method": "r²SCAN", "program": "dft", "energy_above_hull_meV_per_atom": 54, "magnetic_order": "none"}, "notes_on_the_results": {"notes": ["The plasma frequency is 4.89 eV in the ab plane and 4.29 along c, with a root mean square of 4.70. On their own k-mesh, these sums have 0.41 states per eV and atom at the Fermi level.", "The resistivity times λ is 12.5 × 10⁻¹⁶ Ω m² in the ab plane and 15.9 along c, with a harmonic mean of 13.5."]}, "run_times": {"this_property": ["r²SCAN single point with band energies, 2 runs (8 atoms, 392 k-points): 9 s (bands at 58 k-points) and 14 s (bands at 169 k-points) on 4 vCPUs (AMD EPYC).", "r²SCAN single point with band energies, 3 runs (8 atoms, 392 k-points): from 11 s (bands at 320 k-points) to 12 s (bands at 396 k-points) on 16 vCPUs (AMD EPYC), summing to 35 s.", "BoltzTraP2, band interpolation and Boltzmann transport, 3 runs (8 atoms, 4 bands): from 5 s (58 irreducible k-points) to 8 s (396 irreducible k-points) on 4 vCPUs (AMD EPYC), summing to 20 s.", "Together these used 12 vCPU-minutes."]}}